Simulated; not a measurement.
{"formula": "AgZn2AlSe4", "space_group": "I-42m", "property": "point defect", "of": {"defect": "Al vacancy"}, "method": {"name": "HSE06 supercell at one k-point, with the atoms held where r²SCAN left them after a search in PBEsol, and corrected for its size", "program": "VASP 6.6.1, with our DFT code for the band gap and the permittivities, and pydefect 0.10.1 for the correction", "known_error": "This sort of defect wasn't checked systematically, but donors' levels deeper than 0.1 eV were 0.3 eV from measured ones on average, and anion vacancies' 0.5 eV; it binds localised holes less deeply than our study in r²SCAN, by up to 2 eV in the widest gaps."}, "notes": ["Charges from +1 to −3 were calculated, in a supercell of 48 atoms whose images lie 10.8 Å apart. There, at one mean-value k-point, away from Γ, VASP relaxed 25 defect structures with PBEsol, and then, with r²SCAN, the best at each charge that the defect held. A relaxation stops, often at its first step in the second functional, once it is predicted to gain under 4 meV more in the first or 8 meV in the second, and that gain is counted. One that runs out of steps may have up to 50 meV left. The size correction (after Kumagai and Oba) uses a static permittivity of 9.0 to 9.3 by axis.", "VASP then ran HSE06 on six of the defect's structures and on the perfect cell, with the atoms held. Those are the states that were stable in r²SCAN or might become so, and the hybrid hasn't tested any other charge. The valence-band top is the perfect cell's highest level, moved by r²SCAN's step from its k-point to the true top, and the gap of 2.2 eV is HSE06's by our DFT code.", "At a charge of −1 or above, the vacancy's holes can bond the anions around it in many ways. So further starting structures brought those anions together, or moved one towards the empty site. The most promising new structures, if any, were also relaxed in r²SCAN, and count where it finds them clearly lower. A still lower one isn't ruled out.", "The remaining notes are on the crystal's structure and ground state.", "r²SCAN puts Cu's and Ag's filled d levels too high, so such a compound's gap is typically 0.6 to 1.1 eV too narrow, and can close."], "caution": "Some of these results are doubtful; see the notes after them.", "values": {"host_band_gap_eV": 2.21, "stable_charges": [1, 0, -1, -2, -3], "further_charges_may_be_stable": true, "transition_levels": [{"charges": "+1/0", "above_valence_band_eV": 0.84, "below_conduction_band_eV": 1.37}, {"charges": "0/-1", "above_valence_band_eV": 1.01, "below_conduction_band_eV": 1.2}, {"charges": "-1/-2", "above_valence_band_eV": null, "below_conduction_band_eV": null}, {"charges": "-2/-3", "above_valence_band_eV": null, "below_conduction_band_eV": null}]}, "structure": {"cell": {"a": 5.813, "c": 11.202}, "sites": [["Ag", "2a", 0, 0, 0], ["Zn", "4d", 0, 0.5, 0.25], ["Al", "2b", 0, 0, 0.5], ["Se", "8i", 0.2328, 0.2328, 0.3714]], "relaxed_in": "r²SCAN", "starting_structure": "a calculated one, made by putting other elements into a structure from the Materials Project or the Crystallography Open Database and relaxing it with the learned potential PET-OMat"}, "ground_state": {"method": "r²SCAN", "program": "our DFT code", "energy_above_hull_meV_per_atom": 10, "magnetic_order": "none"}, "notes_on_the_results": {"notes": ["A hybrid can put a charge's structures and spins in another order than r²SCAN does, and tends to favour bonds between anions. So any other one that r²SCAN had relaxed was to be repeated too, if by r²SCAN's differences of energy it would come within 0.2 eV of being stable in HSE06, or within 0.8 eV where it has more such bonds than r²SCAN's choice. That added two runs, at a charge of +1 and −1. For the charge of −1, a state with one more such bond and no unpaired electron lies 0.09 eV below the first one that HSE06 ran, and takes its place. r²SCAN had put it 0.29 eV above its own choice.", "As the Fermi level rises through the gap, the defect's charge goes from +1 to 0, then −1, then −2, then −3. (+1/0) lies 0.84 eV above the valence-band top and 1.37 eV below the conduction-band bottom. (0/−1) lies 1.01 eV above the valence-band top and 1.20 eV below the conduction-band bottom.", "At a charge of −3, its 4 nearest Se (at first 2.40 Å away) move about 0.1 Å inwards. At a charge of −2, with one unpaired electron and 67% of the atoms' spin on two Se, its 4 nearest Se (at first 2.40 Å away) move about 0.15 Å inwards. At a charge of −1, its 4 nearest Se (at first 2.40 Å away) move by 0.1 to 0.5 Å inwards, and two Se have formed a bond of 2.45 Å. At a charge of 0, with one unpaired electron and 69% of the atoms' spin on two Se, its 4 nearest Se (at first 2.40 Å away) move by 0.1 to 0.4 Å inwards, and two Se have formed a bond of 2.46 Å. At a charge of +1, its 4 nearest Se (at first 2.40 Å away) move about 0.4 Å inwards, and 4 atoms have between them formed 2 Se–Se bonds of 2.45 Å.", "The study in r²SCAN has these doubts, which the hybrid hasn't tested. With the Fermi level at the conduction-band bottom, Zn on Al's site and a distant vacancy of Zn together cost 1.6 eV less, so there this vacancy may turn into such a pair.", "The charge 0 is stable by only 0.09 eV, which is within this method's error, so it may not be stable at all.", "Separate calculations, on this crystal or similar ones, suggest that, at a charge of −2 or −3, the vacancy may have a lower structure than this search found, in which an atom of another element has left its own site for the empty one. So the values that this is estimated to change most aren't given, and others may be off by some tenths of an eV. The other values and notes are for the structures that were found, which may persist behind a barrier that wasn't calculated."]}, "run_times": {"this_property": ["Our DFT code, r²SCAN single point (8 atoms, 75 k-points): 8 s on 4 vCPUs (Intel Xeon Platinum 8488C).", "Our DFT code, HSE06 single point with band energies (8 atoms, 75 k-points, bands at 3 k-points): 44 s on 16 vCPUs (Intel Xeon).", "Our DFT code, r²SCAN single point with band energies (8 atoms, 5×5×5 k-mesh, bands at 4 k-points): 10 s on 4 vCPUs (Intel Xeon).", "Our DFT code, r²SCAN DFPT Γ-point phonons, permittivity and Born charges with their ground state (8 atoms, 75 k-points, 7×7×7 k-mesh for the density and further k-points of its own for the field's response): 45 s on 16 vCPUs (AMD EPYC).", "pydefect, finite-size charge corrections, 41 runs: 2 to 4 s each on 4 vCPUs (AMD EPYC), summing to 94 s.", "Its runs, timed or not, include those on the perfect crystal, and the semilocal search for the defect's structures."]}}